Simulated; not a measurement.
{"formula": "Y2ScIn2", "space_group": "P4/mbm", "property": "magnetic ground state among collinear orders", "method": {"name": "r²SCAN", "program": "dft", "known_error": "On metals with no moment on V to Ni or in an f shell in our tests, it told rightly whether a magnet has a net moment or is an antiferromagnet in 4 of 7, gave moments to 7 of 18 that have no magnetic order, and made weak magnets' moments several times too large. Its competing phases and elements may have used any of our builds. Put on one zero, their energies agreed within 0.13 meV per atom in nine of ten, but about one magnetic run in fifty ended in another state."}, "structure": {"cell": {"a": 7.876, "c": 4.419}, "sites": [["Y", "4g", 0.1737, 0.6737, 0], ["Sc", "2b", 0, 0, 0.5], ["In", "4h", 0.3707, 0.8707, 0.5]], "relaxed_in": "r²SCAN", "starting_structure": "a calculated one from the Alexandria database"}, "values": {"magnetic_order": "none", "kind_of_order_is_decided_in_this_method": true, "net_moment_μB_per_formula_unit": 0.0}, "ground_state": {"method": "r²SCAN", "program": "dft", "energy_above_hull_meV_per_atom": 40}, "notes_on_the_results": {"notes": ["No lower state came from starting with parallel or opposed spins."]}}